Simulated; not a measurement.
{"material": "perovskite AgTaO₃, stress-free", "wanted": "its permittivity, soft modes and gap, as a capacitor's dielectric", "series": ["perovskite ATaO₃, stress-free: A changes", "perovskite AgMO₃, stress-free: M changes"], "method": "Plane-wave PAW DFT in VASP 6.6.1 (a patched build, r10 and r13), at 0 K and without spin, in a neutral periodic cell, Ag₄Ta₄O₁₂. It has a cutoff of 600 eV, mostly the GW potentials, a correction for Pulay stress, and 16 k-points, moved a quarter of a step off Γ. The learned potential PET-MAD searched for distortions from 34 shaken starts, and PBEsol relaxed its lowest minimum. Each functional relaxed the atoms and the lattice itself, and went on downhill wherever a vibration at Γ was unstable, alone or with a strain, whose stiffness was taken from the learned potential. So only distortions with this cell's period were tried. Force constants are by central differences: along all 57 directions in PBEsol, and along the soft and polar ones (21 in r²SCAN+rVV10 and 21 in the LDA) in the others, with PBEsol's between the rest. Optical permittivities and Born charges are by perturbation theory, which VASP doesn't have for meta-GGAs. So each permittivity that is labelled r²SCAN+rVV10 has that functional's structure and forces, but PBEsol's optical part and Born charges on that structure. For fields of 1 MV/cm, the atoms are relaxed at fixed strain under the field's forces on their zero-field Born charges, with the symmetry that the field leaves. Gaps are on a finer mesh through Γ. A hybrid's is for the r²SCAN+rVV10 structure, as PBEsol's gap there plus the hybrid's change from it on a coarse mesh. The dielectric-dependent hybrid is PBE0 with its share of exact exchange set to 1 over PBEsol's mean optical permittivity there.", "definitions": "Permittivities are relative and at fixed strain, for one domain with classical ions at 0 K, and have no part from moving walls, hopping defects or carriers. a, b and c are the conventional axes of the ideal perovskite structure, as this cell deforms them. Where it shears them, values along a, b and c are along the three perpendicular directions that lie nearest to them. A mean is a third of the trace. A numerical range is for every force constant being 0.1 eV/Å² stiffer or softer, and a permittivity is given as over a value where a direction that carries a dipole is too flat to resolve. The permittivity between two fields is the change in electric displacement over the change in field, each applied to the relaxed cell. An axis's soft mode is the lowest transverse vibration that gives at least a tenth of the ions' permittivity along it, or else the one that gives most. Where several give about a tenth, a slight change in the forces can change which that is. A negative frequency is an imaginary one. A polar distortion is one that allows a polarisation which the ions on their ideal sites wouldn't, and may be only a dopant's off-centring. Shifts are from the nearest ideal sites, less the anions' mean shift. Their polarisation has no part from the electrons, and includes that of the atoms that move around a dopant or vacancy, which isn't ferroelectricity. Space groups hold within 0.012 Å, and coordinations are Hoppe's effective ones. A cell's framework is the bonds of the cations on Ta's sites, up to 1.3 times each one's mean length. The cell counts as its phase while it keeps most of the ideal framework's bonds, gains few others, and keeps roughly its shape, so it may be tilted, distorted, or rebuilt around a dopant.", "known_errors": ["Against measurements, where the first method is judged by marks that were set beforehand. In these checks alone, a cell with any polar distortion counts as having a 1/ε of 0, since none of the measured crystals is ferroelectric.", "1/ε of titanates and KTaO₃ at room temperature, in r²SCAN+rVV10, PBEsol and the LDA: 5 values are off by a mean 46%, 61% and 32%, or with signs −43%, −61% and −12% (mark 20%). That misses. Scored again afterwards, with each polar cell's own permittivity: 5 values are off by a mean 36%, 42% and 32%, or with signs −33%, −41% and −12%.", "1/ε of rutile, titanates and BaZrO₃ under 50 K, in r²SCAN+rVV10, PBEsol and the LDA: 6 values are off by a mean 32%, 49% and 31%, or with signs −27%, −49% and −2.7% (mark 20%). That misses.", "1/ε between undoped oxides or their axes, in r²SCAN+rVV10, PBEsol and the LDA: 20 changes are off by 23%, 24% and 26% of their mean size (mark 50%); the sign is right in 20, 20 and 20 of 20 (mark 80%). That passes. Scored again afterwards, with each polar cell's own permittivity: 20 changes are off by 24%, 26% and 26% of their mean size; the sign is right in 20, 19 and 20 of 20.", "Whether a crystal, alloy or strained film is ferroelectric when cold, in r²SCAN+rVV10, PBEsol and the LDA: it's right in 17, 15 and 17 of 19 (mark 80%). That passes.", "SrTiO₃'s permittivity between ±1 MV/cm at room temperature, from a fit that is probably extrapolated, and which of two directions in rutile a field lowers more, in r²SCAN+rVV10, PBEsol and the LDA: 1 value is off by 39%, 54% and 17%, or with signs 39%, 54% and 17% (mark 30%); the sign is right in 1, 1 and 1 of 1 (mark 100%). That misses.", "Undoped oxides' soft modes at room temperature, in r²SCAN+rVV10, PBEsol and the LDA: 11 values are off by a mean 17%, 27% and 15%, or with signs −14%, −27% and −9% (mark 15%). That misses.", "Undoped oxides' lattice constants at room temperature, in r²SCAN+rVV10, PBEsol and the LDA: 12 values are off by a mean 0.2%, 0.3% and 1.2%, or with signs −0.2%, −0.3% and −1.2% (mark 0.5%). That passes.", "Undoped oxides' optical permittivity, which for the first method is PBEsol's on its structure, in r²SCAN+rVV10, PBEsol and the LDA: 7 values are off by a mean 15%, 16% and 15%, or with signs 15%, 16% and 15% (mark 10%). That misses.", "Undoped oxides' gaps, mostly optical ones, in HSE06, the dielectric-dependent hybrid, r²SCAN+rVV10, PBEsol and the LDA: 18 values are off by a mean 8%, 6%, 29%, 42% and 40%, or with signs −2.6%, 3.0%, −29%, −42% and −40% (mark 10%); 11 changes are off by 38%, 20%, 38%, 48% and 43% of their mean size (mark 50%); the sign is right in 10, 11, 10, 9 and 10 of 11 (mark 80%). That passes.", "A ferroelectric cell's permittivity is that of one frozen domain. So a dopant or strain that makes it more polar can lower it here, and yet raise it at room temperature, by bringing the Curie point nearer. No such permittivity has a check against measurements.", "A finer k-mesh moved a soft mode's force constant by up to 0.1 eV/Å² in rutile, anatase and SrTiO₃, which is about 3% of a permittivity of 100, and 30% of one of 1,000. Equivalent axes can differ by as much. Four cases were repeated whole on finer meshes, which moved their gaps by under 1%.", "In the first 63 repeats in Quantum ESPRESSO, with other potentials, PBEsol's 1/ε differed by a median 3%. Soft crystals differed more: KTaO₃'s permittivity was about 330 here and 2,500 there, and BaO's 109 and 75.", "The learned potential slightly favours polar forms. Of the first 135 cells that were searched again from another seed, two ended lower, by 1 and 4 meV per formula unit. "], "optical_permittivity_along_a_b_c": {"PBEsol on the r²SCAN+rVV10 structure": [6.86, 6.86, 6.86], "PBEsol": [6.95, 6.95, 6.95], "LDA": [7.09, 7.09, 7.09]}, "along c (the most polarisable axis in PBEsol)": {"static_permittivity's_numerical_range": {"r²SCAN+rVV10": [205, 240], "PBEsol": [308, 403], "LDA": [203, 242]}}, "its_share_of_the_ions'_permittivity": {"r²SCAN+rVV10": [0.26, 0.26, 0.26], "PBEsol": [0.42, 0.42, 0.42], "LDA": [0.44, 0.44, 0.44]}, "the_cell's_lowest_and_highest_optical_vibration_per_cm": {"PBEsol": [13, 904]}, "gap_eV": {"r²SCAN+rVV10": 2.28, "PBEsol": 1.77, "LDA": 1.65, "HSE06": 3.41, "dielectric-dependent hybrid": 3.23}, "dielectric-dependent_hybrid's_share_of_exact_exchange": 0.146, "space_group": {"r²SCAN+rVV10": "R-3c", "PBEsol": "R-3c", "LDA": "R-3c"}, "a_b_c_A": {"r²SCAN+rVV10": [3.916, 3.916, 3.917], "PBEsol": [3.912, 3.912, 3.912], "LDA": [3.878, 3.878, 3.878]}, "angles_deg": {"r²SCAN+rVV10": [89.3, 89.3, 89.3], "PBEsol": [88.9, 88.9, 88.9], "LDA": [88.7, 88.7, 88.7]}, "volume_per_formula_unit_A3": {"r²SCAN+rVV10": 60.05, "PBEsol": 59.84, "LDA": 58.26}, "mean_polar_shift_of_Ta_along_a_b_c_A": {"r²SCAN+rVV10": [0.0, 0.0, 0.0], "PBEsol": [0.0, 0.0, 0.0], "LDA": [0.0, 0.0, 0.0]}, "mean_angle_at_the_anions_that_join_octahedra_deg": {"r²SCAN+rVV10": 160.6, "PBEsol": 158.4, "LDA": 156.4}, "what_explains_them_in_r²SCAN+rVV10": {"by_element": {"Ag": {"mean_bond_A": 2.627, "shortest_bond_A": 2.417, "coordination": 8.7, "largest_shift_A": 0.0, "mean_PBEsol_born_charge_along_a_b_c_e": [1.44, 1.44, 1.44]}, "Ta": {"mean_bond_A": 1.987, "shortest_bond_A": 1.987, "coordination": 6.0, "largest_shift_A": 0.0, "mean_PBEsol_born_charge_along_a_b_c_e": [8.82, 8.82, 8.82]}, "O": {"largest_shift_A": 0.34, "mean_PBEsol_born_charge_along_a_b_c_e": [-3.42, -3.42, -3.42]}}, "framework's_bonds": {"ideal": 24, "lost": 0, "new": 0}, "valence_edge": {"over_the_mean_potential_at_the_oxygen_cores_eV": 123.05, "elements'_shares": {"Ag": 0.63, "O": 0.36}}, "conduction_edge": {"over_the_mean_potential_at_the_oxygen_cores_eV": 125.33, "elements'_shares": {"Ta": 0.97}}}, "r²SCAN+rVV10_structure": {"cell_A": [[3.939, 3.939, 0.047], [3.893, -3.893, 0.0], [-0.047, -0.047, -7.833]], "fractional_positions": {"Ag": "0.0000 0.9999 0.5000; 0.0000 0.0001 0.0000; 0.5000 0.5001 0.5000; 0.5000 0.4999 0.0000", "Ta": "0.0000 0.5000 0.7500; 0.0000 0.5000 0.2500; 0.5000 0.0000 0.7500; 0.5000 0.0000 0.2500", "O": "0.0000 0.5607 0.5000; 0.0000 0.4393 0.0000; 0.2194 0.2194 0.7196; 0.5000 0.9393 0.5000; 0.2806 0.2806 0.2804; 0.5000 0.0607 0.0000; 0.2806 0.7194 0.7804; 0.2194 0.7806 0.2196; 0.7194 0.2806 0.7196; 0.7806 0.7806 0.7804; 0.7806 0.2194 0.2804; 0.7194 0.7194 0.2196"}}, "run_times": ["a search with the learned potential PET-MAD, 4 runs (10 to 20 atoms): 56 to 103 s each on 16 vCPUs (AMD EPYC).", "PBEsol relaxation in VASP, 10 runs (10 to 20 atoms): 94 to 377 s each on 16 vCPUs (AMD EPYC, Intel Xeon).", "PBEsol forces on displaced atoms in VASP, 2 runs (20 atoms): 629 to 920 s each on 16 vCPUs (AMD EPYC, Intel Xeon).", "r²SCAN+rVV10 relaxation in VASP, 5 runs (10 to 20 atoms): 512 to 1,110 s each on 16 vCPUs (AMD EPYC, Intel Xeon).", "PBEsol permittivity and Born charges by perturbation theory in VASP, 2 runs (20 atoms): 798 to 850 s each on 16 vCPUs (AMD EPYC).", "r²SCAN+rVV10 forces on displaced atoms in VASP, 3 runs (20 atoms): 981 to 1,174 s each on 16 vCPUs (AMD EPYC).", "LDA relaxation in VASP, 5 runs (10 to 20 atoms): 68 to 481 s each on 16 vCPUs (AMD EPYC, Intel Xeon).", "LDA forces on displaced atoms in VASP (20 atoms): 944 s on 16 vCPUs (AMD EPYC).", "r²SCAN+rVV10 relaxation under constant forces in VASP, 2 runs (20 atoms): 599 to 1,403 s each on 16 vCPUs (AMD EPYC, Intel Xeon).", "r²SCAN+rVV10 levels on a fine mesh in VASP (20 atoms): 498 s on 16 vCPUs (AMD EPYC).", "PBEsol relaxation under constant forces in VASP (20 atoms): 333 s on 16 vCPUs (Intel Xeon).", "PBEsol levels on a fine mesh in VASP, 5 runs (10 to 20 atoms): 77 to 473 s each on 16 vCPUs (AMD EPYC).", "LDA permittivity and Born charges by perturbation theory in VASP (20 atoms): 984 s on 16 vCPUs (AMD EPYC).", "LDA relaxation under constant forces in VASP (20 atoms): 320 s on 16 vCPUs (AMD EPYC).", "LDA levels on a fine mesh in VASP (20 atoms): 271 s on 16 vCPUs (AMD EPYC).", "HSE06 single point in VASP, 4 runs (10 to 20 atoms): 874 to 2,200 s each on 32 vCPUs (AMD EPYC, Intel Xeon).", "dielectric-dependent hybrid single point in VASP (20 atoms): 656 s on 32 vCPUs (Intel Xeon)."]}